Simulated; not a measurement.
{"formula": "Sc3Pd4Ag", "space_group": "R-3m", "property": "optical response and colour of a metal", "method": {"name": "r²SCAN", "program": "dft", "known_error": "In our tests on 21 metals, its reflectance near 633 nm missed the measured one by 4 percentage points in the median, but by 19 to 28 in copper, TiN and AuAl₂, and in an earlier test by 38 in VN."}, "notes": ["The spectrum is that of independent particles, without local fields or spin–orbit coupling. The free electrons' damping isn't calculated, but taken as 0.1 eV. The transitions between bands are smeared by 0.1 eV, and their lifetimes, which would smooth peaks and dips, are left out.", "A reflectance is a flat surface's at normal incidence, and the colour is that of its mirror reflection in daylight. They and ε are means over polarisations. The film is free-standing and has that mean ε, and the sunlight is AM1.5G. The sphere is far smaller than the wavelength, and a value for a range is a mean over photon energy. The dip is the lowest clear local minimum from 390 to 750 nm, and its place is only rough.", "The lowest plasmon is taken as the first energy at which ε₁ rises through zero with an ε₂ under 2, or under 5 if that zero is sharp. The strongest peak of energy loss can lie far higher. Over 8 eV ε₁ often grazes zero, so the plasmon can be many eV wide, and another zero could have counted. Its energy hasn't been tested against measurement."], "structure": {"cell": {"a": 4.615, "c": 22.419}, "sites": [["Sc", "3a", 0, 0, 0], ["Sc", "6c", 0, 0, 0.2422], ["Pd", "6c", 0, 0, 0.1183], ["Pd", "6c", 0, 0, 0.3714], ["Ag", "3b", 0, 0, 0.5]], "relaxed_in": "r²SCAN", "starting_structure": "a calculated one from the Alexandria database"}, "values": {"unscreened_plasma_energy_of_free_electrons_eV": 5.15, "least_unscreened_plasma_energy_over_polarisations_eV": 5.09, "polarisation_of_plasmon_and_onset": "none, as they are those of the mean ε", "lowest_plasmon_eV": 10.05, "interband_onset_eV": null, "reflectance_percent": {"450 nm": 31, "550 nm": 36, "633 nm": 43, "650 nm": 47}, "permittivity_at_633_nm": {"ε1": -2.1, "ε2": 7.0}, "dip_in_reflectance": {"wavelength_nm": 460, "reflectance_percent": 31}, "interband_ε2": {"0.5 eV": 99, "0.75 eV": 32, "1 eV": 16, "1.25 eV": 11, "1.5 eV": 9.0, "2 eV": 6.9, "3 eV": 9.1, "5 eV": 11}, "plasmonic_quality_−ε1/ε2_at_633_nm": 0.29, "colour_CIELAB": {"L*": 68, "a*": 3, "b*": 7, "C*": 8}, "sunlight_absorbed_by_an_opaque_piece_percent": 39, "daylight_through_a_10_nm_film_percent": 48, "width_of_hyperbolic_range_eV": 0.0, "absorption_of_a_small_sphere_in_water_um2_per_um3": {"400 to 700 nm": 24, "700 to 1350 nm": 7.2}, "mean_interband_ε2_from_800_to_2500_nm": 26}, "ground_state": {"method": "r²SCAN", "program": "dft", "energy_above_hull_meV_per_atom": 20, "magnetic_order": "none"}, "notes_on_the_results": {"notes": ["The free electrons' plasma energy is 5.15 eV (5.1 across c and 5.3 along c). The mean ε₁ first rises through zero at 2.19 eV, but with an ε₂ of 7.8 that is too damped to count as a plasmon. The lowest zero that is sharp, or has little loss, is the plasmon at 10.05 eV.", "Up to 8 eV, the mean ε₂ of the transitions between bands has a local peak of 15 at 4.5 eV. It is already over 1 at 0.3 eV, the lowest energy that is looked at, so no onset is given. A clear window, in which it stays under 1 just above the plasmon, is looked for only where the plasmon lies under 5 eV.", "At 633 nm, by axis, ε is −1.4 + 5.9i across c and −3.3 + 9.1i along c. Depending on the polarisation, it reflects 40% across c and 50% along c, a contrast of 10 points.", "Between 0.5 and 5 eV, a small sphere of it in water absorbs with its most prominent peak at 1.86 eV, where its cross-section for each volume is 32 μm² per μm³ and ε is −3.3 + 5.3i for the polarisation that absorbs most. By 5 eV that cross-section has risen further, to 47. The sphere's plasmon needs ε₁ near −3.5 and a small ε₂.", "From 2.15 eV to 2.60 eV, ε₁ is negative for one polarisation and positive for another, and that is the widest of several such stretches. But to count as hyperbolic it has to be larger in size than ε₂ in both, and no such range is 0.05 eV wide. Within that stretch it comes nearest at 2.48 eV, where ε is 1.7 + 7.0i across c and −1.0 + 9.8i along c."]}, "run_times": {"this_property": ["r²SCAN single point with independent-particle optics (8 atoms, 500 k-points, 141 bands, k·p interpolation between the k-points): 84 s on 4 vCPUs (AMD EPYC)."]}}